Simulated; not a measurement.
{"material": "amorphous SiO₂/largely crystalline HfO₂ with an oxide layer of 75% Be and 25% Ca", "family": "dipole layers between amorphous silica and largely crystalline hafnia", "design": {"dopant": "Be", "codopant": "Ca", "share": 25}, "added_cations_1e14_per_cm2": {"Be": 5.44, "Ca": 1.81}, "method": "Learned potentials made this structure. NEP89 quenched the two films, and PET-MAD relaxed them, and then, with every mass set to 25 u, melted the middle of the stack at 5000 K, held it at 3200 K for 4.5 ps, cooled it to 1400 K in 9 ps and then to 100 K, and relaxed it. r²SCAN at 500 eV (PAW, Γ point, dipole correction) then relaxed it for up to 12 steps, towards 0.12 eV/Å. Atoms tagged 0 stayed where the potentials put them, and those tagged 2 moved as one body. The undoped stacks' and crystalline oxides' values were calculated beforehand in the DFT code, with the same PAW files. A threshold shift is the vacuum step of a blank, which is the same stack with a layer of HfO₂, less this stack's.", "check_against_measurements": "This method missed its check: for six elements, differences between mean shifts were 0.32 V off, where 0.25 was allowed and predicting no change gives 0.44. That supports a large change's direction, and not its size. The other quantities are unchecked. No measured shift was compared for Be. No measured shift was compared for Ca.", "limits": "There is no silicon channel, gate metal or fixed charge, and the layer was put at the interface by hand. The potentials have no explicit long-range electrostatics. PET-MAD's energies favour large dipoles more than r²SCAN's do, so it probably exaggerates differences between layers. The slab's free faces can set its gap. The melt's height is fixed by an assumed volume for each oxide, which the added thickness mostly repeats.", "note": "This is one small glass. Its step scatters from glass to glass by 0.6 to 1.2 V, depending on the layer, so only the mean of many is a prediction. A state's shares are as the DFT code divides it among the atoms, and another division would give other shares.", "zero_of_the_shifts": "The blank only adds HfO₂ to HfO₂, which should shift nothing, yet its vacuum step lies 0.26 ± 0.05 V from that of the stack with no layer, for an unknown cause. So the zero of these shifts is unsure by about that much, and those from the blank were mostly more negative than the measured ones. This layer's mean shift is negative from the blank and positive from the stack with no layer, so the calculation doesn't show which way it moves a threshold.", "threshold_shift_of_all_cells_V": {"mean": -0.222, "standard_error": 0.069, "cells": 128, "mean_from_the_stack_with_no_layer": 0.042}, "r2SCAN": {"vacuum_step_hafnia_less_silica_eV": -1.557, "slab_gap_eV": 4.011, "highest_filled_state_shares": {"O": 0.94, "Si": 0.03, "Hf": 0.0, "Be": 0.03, "Ca": 0.0}, "lowest_empty_state_shares": {"O": 0.4, "Si": 0.0, "Hf": 0.6, "Be": 0.0, "Ca": 0.0}, "threshold_shift_V": 0.386, "largest_force_left_eV_per_angstrom": 0.108, "dopants": {"Be": {"effective_coordination_number": 3.22, "oxygen_bond_angstrom": 1.567, "share_of_its_oxygens_on_Si": 0.38, "share_of_its_oxygens_on_Hf": 0.62}, "Ca": {"effective_coordination_number": 4.35, "oxygen_bond_angstrom": 2.341, "share_of_its_oxygens_on_Si": 0.5, "share_of_its_oxygens_on_Hf": 0.25}}, "Si_O_Si_bridges": 42, "oxygens_on_one_Si": 12, "O_O_bonds": 0}, "structure_from_the_learned_potentials": {"cell_angstrom": [10.5, 10.5, 28.0], "elements": "O O O O O Si Si O O O O O O O Si O O Si O O O Si Si Si Si O O Si O O O Si O Si O O O O O O O Si O O O Si O Si O O Si Si O O Si O Si O O Si Si O O O Si O Si O O Si O Si Hf Hf Hf Hf Hf O O O O Hf O O Hf O Hf Hf Hf O O O O Hf O Hf O O O O O O O O O O O O O O O Hf Hf O Hf O Hf O O O Hf O Hf O O O O Hf O Hf O Hf Hf Hf O O O O O O O O O Hf Be Be O O O O O Ca O Be O O Be Be Ca Be", "tags": "1110111100111110000111101000101100000110110110000100000100101100011000012121212121222121221112221112222122112112122122121111221111112122122122111111111111111111", "positions_angstrom": [[6.618, 8.057, 16.82], [0.467, 5.602, 14.768], [2.746, 4.527, 9.912], [6.349, 4.383, 5.938], [6.783, 9.164, 9.227], [3.648, 0.905, 10.891], [3.667, 7.968, 12.35], [5.084, 0.125, 10.789], [3.03, 7.819, 6.29], [0.044, 4.913, 8.669], [10.069, 0.351, 10.169], [6.814, 5.489, 12.021], [7.52, 0.959, 10.325], [4.752, 4.587, 13.335], [9.511, 4.934, 15.051], [4.617, 9.996, 6.459], [5.6, 1.878, 5.944], [1.66, 4.864, 8.725], [2.139, 3.711, 7.693], [2.724, 7.006, 13.242], [8.026, 7.632, 11.638], [5.82, 4.254, 12.158], [2.492, 9.05, 9.624], [7.954, 4.515, 6.202], [6.589, 6.934, 11.349], [3.749, 8.804, 8.639], [10.024, 2.492, 7.624], [2.183, 3.877, 6.072], [5.16, 4.021, 10.687], [4.959, 3.397, 8.018], [2.729, 8.149, 10.973], [8.155, 2.728, 13.372], [3.728, 3.622, 5.642], [8.817, 10.15, 6.338], [9.662, 0.844, 5.607], [1.021, 2.878, 5.476], [1.15, 9.013, 8.637], [6.789, 3.024, 12.55], [6.519, 6.668, 9.708], [2.187, 6.271, 8.13], [9.512, 8.189, 13.909], [4.158, 4.069, 14.782], [5.723, 0.973, 8.417], [9.641, 8.233, 9.788], [2.456, 0.019, 10.281], [6.803, 7.678, 8.489], [1.872, 5.429, 5.663], [10.202, 9.527, 9.121], [5.679, 7.827, 7.32], [3.332, 1.325, 12.42], [5.149, 3.364, 6.39], [10.038, 2.383, 5.996], [9.385, 9.998, 7.84], [8.171, 4.303, 7.818], [5.798, 0.552, 6.835], [3.622, 2.129, 9.86], [9.48, 3.697, 8.566], [8.848, 3.365, 5.456], [7.563, 2.316, 14.864], [4.233, 8.568, 7.125], [6.294, 0.13, 9.695], [9.248, 2.962, 10.002], [7.244, 10.468, 6.455], [8.555, 5.945, 5.686], [9.135, 7.288, 6.405], [9.196, 3.942, 13.783], [4.161, 3.573, 9.498], [8.223, 7.359, 7.764], [0.26, 7.228, 6.583], [1.817, 6.752, 6.618], [8.934, 8.699, 5.604], [9.002, 1.468, 10.7], [0.96, 1.184, 22.108], [4.978, 4.826, 18.158], [3.554, 2.934, 21.023], [0.077, 8.129, 18.46], [8.803, 6.434, 20.999], [6.946, 4.442, 17.47], [2.438, 4.683, 20.727], [1.742, 5.115, 17.075], [7.683, 4.685, 20.715], [3.604, 0.677, 14.265], [4.925, 2.938, 22.496], [7.367, 9.928, 22.533], [6.219, 1.183, 22.119], [10.174, 6.495, 11.898], [3.555, 6.436, 21.02], [8.036, 2.816, 16.968], [8.801, 9.934, 20.998], [2.112, 2.932, 22.544], [8.303, 5.906, 15.41], [1.08, 6.411, 19.003], [7.665, 9.757, 15.266], [6.22, 4.684, 22.116], [10.169, 2.934, 22.474], [0.964, 4.682, 22.11], [2.547, 4.168, 14.585], [1.09, 2.803, 18.521], [1.612, 7.841, 17.037], [4.964, 1.19, 20.537], [4.965, 8.184, 20.536], [7.368, 6.434, 22.53], [2.11, 6.434, 22.536], [3.757, 9.846, 18.863], [7.684, 8.184, 20.712], [10.212, 1.188, 20.518], [9.125, 9.901, 18.952], [3.638, 0.923, 16.753], [10.212, 8.188, 20.52], [8.976, 2.914, 18.816], [6.833, 7.841, 13.911], [6.221, 8.182, 22.114], [7.765, 6.415, 17.287], [7.368, 2.935, 22.532], [0.964, 8.185, 22.107], [3.692, 6.476, 18.606], [3.553, 9.937, 21.019], [4.924, 9.937, 22.491], [6.323, 1.721, 16.959], [2.109, 9.935, 22.54], [2.606, 9.706, 17.002], [9.106, 6.235, 18.766], [4.881, 1.122, 18.29], [6.283, 9.996, 18.392], [10.17, 6.435, 22.474], [4.924, 6.436, 22.496], [2.072, 10.116, 15.096], [5.157, 8.199, 18.36], [4.217, 8.531, 16.541], [5.716, 8.858, 15.013], [4.584, 4.814, 16.171], [0.24, 4.598, 18.418], [8.801, 2.935, 21.0], [10.428, 1.229, 18.51], [2.436, 1.186, 20.724], [10.212, 4.682, 20.522], [4.275, 3.008, 18.781], [2.439, 8.188, 20.726], [4.962, 4.689, 20.537], [1.047, 10.056, 18.258], [10.168, 9.94, 22.473], [7.683, 1.184, 20.721], [9.158, 8.136, 17.055], [7.964, 9.809, 17.222], [6.024, 1.732, 15.277], [8.142, 8.608, 14.326], [9.014, 1.772, 12.337], [5.496, 0.327, 14.74], [9.137, 1.05, 16.949], [6.197, 6.467, 18.656], [5.117, 7.481, 11.768], [1.064, 7.987, 14.62], [4.635, 2.512, 14.834], [2.193, 6.46, 17.857], [9.688, 4.078, 16.486], [4.075, 9.206, 13.413], [1.66, 4.9, 15.579], [9.158, 7.284, 12.771], [1.456, 5.316, 12.567], [9.381, 7.272, 10.826]]}, "structure_after_r2SCAN": {"cell_angstrom": [10.5, 10.5, 28.0], "elements": "O O O O O Si Si O O O O O O O Si O O Si O O O Si Si Si Si O O Si O O O Si O Si O O O O O O O Si O O O Si O Si O O Si Si O O Si O Si O O Si Si O O O Si O Si O O Si O Si Hf Hf Hf Hf Hf O O O O Hf O O Hf O Hf Hf Hf O O O O Hf O Hf O O O O O O O O O O O O O O O Hf Hf O Hf O Hf O O O Hf O Hf O O O O Hf O Hf O Hf Hf Hf O O O O O O O O O Hf Be Be O O O O O Ca O Be O O Be Be Ca Be", "tags": "1110111100111110000111101000101100000110110110000100000100101100011000012121212121222121221112221112222122112112122122121111221111112122122122111111111111111111", "positions_angstrom": [[6.526, 7.537, 16.48], [0.433, 5.168, 14.508], [2.702, 4.453, 9.923], [6.349, 4.383, 5.938], [6.741, 9.118, 9.272], [3.636, 0.834, 10.872], [3.607, 7.597, 12.139], [5.135, 0.181, 10.795], [3.03, 7.819, 6.29], [0.044, 4.913, 8.669], [10.201, 0.376, 10.081], [6.854, 5.183, 11.838], [7.61, 0.91, 10.134], [4.834, 4.288, 13.241], [9.474, 4.519, 14.797], [4.617, 9.996, 6.459], [5.6, 1.878, 5.944], [1.66, 4.864, 8.725], [2.139, 3.711, 7.693], [2.721, 6.578, 13.017], [8.081, 7.279, 11.468], [5.844, 3.974, 12.026], [2.471, 8.931, 9.607], [7.954, 4.515, 6.202], [6.59, 6.662, 11.253], [3.749, 8.804, 8.639], [10.024, 2.492, 7.624], [2.183, 3.877, 6.072], [5.091, 3.794, 10.62], [4.959, 3.397, 8.018], [2.642, 7.854, 10.817], [8.108, 2.37, 13.173], [3.728, 3.622, 5.642], [8.817, 10.15, 6.338], [9.662, 0.844, 5.607], [1.021, 2.878, 5.476], [1.15, 9.013, 8.637], [6.775, 2.694, 12.325], [6.517, 6.548, 9.592], [2.187, 6.271, 8.13], [9.422, 7.634, 13.73], [4.135, 3.673, 14.578], [5.723, 0.973, 8.417], [9.632, 8.275, 9.836], [2.498, -0.192, 10.424], [6.803, 7.678, 8.489], [1.872, 5.429, 5.663], [10.202, 9.527, 9.121], [5.679, 7.827, 7.32], [3.307, 1.253, 12.394], [5.149, 3.364, 6.39], [10.038, 2.383, 5.996], [9.385, 9.998, 7.84], [8.171, 4.303, 7.818], [5.798, 0.552, 6.835], [3.464, 2.002, 9.762], [9.48, 3.697, 8.566], [8.848, 3.365, 5.456], [7.506, 1.899, 14.622], [4.233, 8.568, 7.125], [6.306, 0.116, 9.67], [9.285, 2.947, 10.007], [7.244, 10.468, 6.455], [8.555, 5.945, 5.686], [9.135, 7.288, 6.405], [9.151, 3.574, 13.523], [4.077, 3.44, 9.437], [8.223, 7.359, 7.764], [0.26, 7.228, 6.583], [1.817, 6.752, 6.618], [8.934, 8.699, 5.604], [9.061, 1.4, 10.584], [0.884, 0.62, 21.758], [4.926, 4.298, 17.895], [3.478, 2.371, 20.673], [-0.007, 7.573, 18.117], [8.726, 5.87, 20.65], [6.861, 3.908, 17.182], [2.362, 4.119, 20.377], [1.702, 4.578, 16.774], [7.607, 4.121, 20.365], [3.528, 0.313, 14.13], [4.849, 2.375, 22.146], [7.291, 9.365, 22.183], [6.143, 0.619, 21.769], [10.262, 6.177, 11.603], [3.479, 5.872, 20.67], [7.986, 2.315, 16.682], [8.724, 9.37, 20.649], [2.035, 2.368, 22.194], [8.21, 5.428, 15.121], [1.019, 5.881, 18.691], [7.577, 9.252, 14.932], [6.144, 4.12, 21.766], [10.093, 2.37, 22.125], [0.888, 4.118, 21.76], [2.535, 3.734, 14.291], [1.023, 2.247, 18.17], [1.538, 7.295, 16.702], [4.888, 0.627, 20.188], [4.889, 7.621, 20.186], [7.292, 5.87, 22.181], [2.034, 5.871, 22.186], [3.671, 9.304, 18.514], [7.608, 7.62, 20.362], [10.135, 0.624, 20.168], [9.036, 9.366, 18.609], [3.574, 0.39, 16.407], [10.136, 7.624, 20.17], [8.915, 2.357, 18.5], [6.696, 7.377, 13.55], [6.145, 7.618, 21.765], [7.676, 5.913, 16.983], [7.292, 2.372, 22.183], [0.887, 7.621, 21.757], [3.613, 5.951, 18.308], [3.477, 9.374, 20.669], [4.848, 9.374, 22.141], [6.308, 1.164, 16.701], [2.033, 9.371, 22.19], [2.509, 9.156, 16.677], [9.047, 5.701, 18.427], [4.81, 0.578, 17.962], [6.194, 9.445, 18.07], [10.094, 5.872, 22.124], [4.848, 5.872, 22.146], [1.958, 9.659, 14.822], [5.067, 7.66, 18.009], [4.128, 8.015, 16.185], [5.621, 8.42, 14.69], [4.496, 4.457, 15.952], [0.2, 4.059, 18.094], [8.725, 2.371, 20.65], [10.363, 0.677, 18.166], [2.36, 0.623, 20.375], [10.136, 4.119, 20.172], [4.204, 2.451, 18.449], [2.363, 7.624, 20.376], [4.886, 4.125, 20.187], [0.964, 9.497, 17.94], [10.092, 9.376, 22.123], [7.607, 0.62, 20.371], [9.052, 7.619, 16.739], [7.874, 9.31, 16.89], [5.981, 1.286, 15.029], [8.033, 8.093, 14.005], [9.028, 1.428, 12.221], [5.438, -0.087, 14.462], [9.077, 0.529, 16.61], [6.132, 5.956, 18.36], [5.045, 7.116, 11.55], [1.008, 7.548, 14.276], [4.632, 2.133, 14.7], [2.127, 5.926, 17.546], [9.627, 3.617, 16.202], [3.988, 8.849, 13.178], [1.624, 4.443, 15.277], [9.193, 6.798, 12.525], [1.515, 4.883, 12.285], [9.447, 7.084, 10.635]]}, "run_times": ["melt and quench of 2 cells with the learned potential PET-MAD, 64 runs (160 atoms): 3,147 to 11,234 s each on 4 vCPUs (AMD EPYC, Intel Xeon).", "r²SCAN relaxation, 128 runs (160 atoms): 100 to 1,109 s each on 16 vCPUs (AMD EPYC, Intel Xeon).", "HSE06 single point, 4 runs (160 atoms): 388 to 697 s each on 16 vCPUs (AMD EPYC, Intel Xeon)."]}